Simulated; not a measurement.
{"formula": "Dy3CoAlS7", "space_group": "P6_3", "property": "magnetic ground state among collinear orders", "method": {"name": "r²SCAN", "program": "our DFT code", "known_error": "On insulators without a U in our tests, it told rightly whether a magnet has a net moment or is an antiferromagnet in 124 of 135, missed measured ordered moments by 0.4 μB on average, and gave an order to 9 of 22 that really have none. Its competing phases and elements may have used one too. Put on one zero, their energies agreed within 0.13 meV per atom in nine of ten, but about one magnetic run in fifty ended in another state."}, "notes": ["The moments are spins alone, and a site's is that within a sphere whose radius is about 0.4 of its atom's shortest bond.", "A label such as S3 counts that element's sites, in the structure's order.", "Dy is calculated as trivalent, with its 4f electrons held in the core, so their moment and levels are left out. Its PAW file is pslibrary's, regenerated with an added f projector that was set by agreement with VASP."], "caution": "Some of these results are doubtful; see the notes after them.", "values": {"magnetic_order_without_4f_moments": "antiferromagnetic", "kind_of_order_is_decided_in_this_method": false, "net_moment_without_4f_moments_μB_per_formula_unit": 0.0, "site_moments_without_4f_moments_μB": {"Co": [2.42, -2.42], "S3": [0.11, -0.11]}, "list_of_orders_from_another_structure_or_filling": [{"order": "the ground state's order (spins opposed in none of the Co–Co pairs at 3.07 Å and 2/3 at 9.57 Å)", "energy_meV_per_magnetic_atom": -19.8}, {"order": "spins opposed in half of the Co–Co pairs at 3.07 Å and none at 9.57 Å", "energy_meV_per_magnetic_atom": -1.7}, {"order": "spins opposed in all of the Co–Co pairs at 3.07 Å and none at 9.57 Å", "energy_meV_per_magnetic_atom": -0.3}, {"order": "parallel spins", "energy_meV_per_magnetic_atom": 0}]}, "structure": {"cell": {"a": 9.568, "c": 6.14}, "sites": [["Dy", "6c", 0.1558, 0.3776, 0], ["Co", "2a", 0, 0, 0.3279], ["Al", "2b", "1/3", "2/3", 0.4256], ["S", "2b", "1/3", "2/3", 0.7885], ["S", "6c", 0.0902, 0.5683, 0.2709], ["S", "6c", 0.1026, 0.2358, 0.5924]], "relaxed_in": "r²SCAN", "starting_structure": "a calculated one from the Materials Project"}, "ground_state": {"method": "r²SCAN", "program": "our DFT code", "energy_above_hull_meV_per_atom": 27}, "notes_on_the_results": {"notes": ["By their coarse meshes of k-points, the list's energies can be several meV off.", "The runs in the list of orders had another structure, spin state or filling of the orbitals than the ground state, so their energies don't measure the coupling of its spins.", "The magnetic order is undecided, since the orders that were compared may have ended in different structures or states. The values are for the one that ends lowest. Spins are parallel out to 9.21 Å, and opposed in 2/3 of the Co–Co pairs at 9.57 Å and in 2/3 at 10.05 Å. The spins form alternating (100) layers, 8.3 Å apart.", "This is the lowest state found from 16 collinear starts. The list's distances and energies, per Co, are from rougher runs with fewer k-points, on one structure close to the final one. With the two compared states relaxed and with the full k-points, this state lies 1.5 meV per Co below parallel spins.", "Parallel spins gain 140 meV per Co over the state to which they first led, and 17.9 over their best final run, when they are relaxed from this order's own structure. The comparison of the orders is with that state.", "In its magnetic order, a distortion shifts atoms by up to 0.02 Å, which is averaged out in the structure that is given.", "Without a U, the gap in r²SCAN of a compound with moments on an open d shell can be several times too narrow."]}}